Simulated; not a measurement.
{"formula": "Y3Au4Sn2Si2", "space_group": "Immm", "property": "Bader charges", "method": {"name": "r²SCAN, with Bader's analysis of the density", "program": "our DFT code", "known_error": "In our tests on over 100 crystals, our DFT code's and VASP's mean charges of an element differed by 0.01 e in the median, and by about 0.3 e at most, in perchlorates, where our DFT code's match a calculation with all the electrons."}, "notes": ["A Bader charge is not an oxidation state: in a salt it's usually smaller, and in an alloy it also counts how the atoms share the space.", "Our own script averages the atoms' charges, and gives any maximum of the density on a bond between two like atoms of a non-metal or metalloid to those atoms.", "Electrons between the atoms, as in an electride, count as an atom's unless the density has a maximum there.", "The values leave out spin–orbit coupling."], "structure": {"cell": {"a": 4.413, "b": 7.042, "c": 14.958}, "sites": [["Y", "2a", 0, 0, 0], ["Y", "4j", 0.5, 0, 0.3792], ["Au", "8l", 0, 0.3004, 0.3501], ["Sn", "4i", 0, 0, 0.2204], ["Si", "4h", 0, 0.1705, 0.5]], "relaxed_in": "r²SCAN", "starting_structure": "a calculated one from the Open Quantum Materials Database"}, "values": {"mean_charges_e": {"Y": 1.73, "Au": -1.15, "Sn": 0.12, "Si": -0.41}, "mean_basin_volumes_Å3": {"Y": 16.1, "Au": 25.0, "Sn": 21.7, "Si": 20.3}}, "ground_state": {"method": "r²SCAN", "program": "our DFT code", "energy_above_hull_meV_per_atom": 39, "magnetic_order": "none"}, "run_times": {"this_property": ["Our DFT code, r²SCAN single point with Bader charges (11 atoms, 432 k-points): 7 s on 16 vCPUs (AMD EPYC)."]}}